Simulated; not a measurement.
{"formula": "MgAl2Te2Se2", "space_group": "P1", "property": "large polarons", "method": {"name": "r²SCAN+rVV10, by Fröhlich's model and Feynman's solution of it, from the band masses, the Born charges and the vibrations at Γ, with the response to a field in r²SCAN", "program": "dft", "known_error": "In our tests on six simple semiconductors and halides, the electrons' coupling lay within 20% of the value that follows from measurements in five (listed by Devreese, arXiv:cond-mat/0004497) and was half of it in CuCl (whose measured phonon we took from memory), and holes, edges of d or f bands and compounds of Pb, Bi or Po weren't tested."}, "notes": ["Spin–orbit coupling is left out. Where an edge is made of the levels of Te or Se, other than s levels, it can change that carrier's mass severalfold, and the other values change with the mass.", "Masses are in electron masses, at the polar phonons' energy from each band edge, and α is the Fröhlich coupling. The model leaves out short-range forces, which can trap a carrier whatever its α.", "Here k is in the reciprocal vectors of the cell that is given.", "The remaining notes are on the crystal's structure and ground state.", "The gap in r²SCAN+rVV10 is typically 20 to 30% too narrow, by our tests."], "structure": {"cell": {"a": 5.94, "b": 6.008, "c": 6.936, "alpha": 114.33, "beta": 114.49, "gamma": 90.23}, "sites": [["Mg", "1a", 0, 0, 0], ["Al", "1a", 0.2729, 0.7729, 0.4965], ["Al", "1a", 0.4985, 0.5416, 0.9941], ["Te", "1a", 0.1174, 0.1567, 0.7205], ["Te", "1a", 0.8696, 0.4176, 0.2728], ["Se", "1a", 0.3982, 0.8901, 0.2565], ["Se", "1a", 0.6092, 0.6337, 0.7338]], "relaxed_in": "r²SCAN+rVV10", "starting_structure": "a calculated one from the Open Quantum Materials Database"}, "values": {"electron_frohlich_coupling": 0.622, "electron_polaron_binding_meV": 24, "electron_polaron_mass_m_e": 0.49, "hole_frohlich_coupling": null, "hole_polaron_binding_meV": null, "hole_polaron_mass_m_e": null, "mean_longitudinal_polar_phonon_meV": 38}, "ground_state": {"method": "r²SCAN+rVV10", "program": "dft", "energy_above_hull_meV_per_atom": 15, "magnetic_order": "none"}, "notes_on_the_results": {"notes": ["ε∞ is 5.70 and ε₀ is 8.09, and 1/ε∞ − 1/ε₀, as a mean over directions, is 0.0518. The longitudinal polar modes that screen most lie between 31 and 47 meV.", "Electrons, at a point near k = (0, 0, 0.06): the conductivity mass is 0.44, and α uses ⟨√m⟩² = 0.39. Summed over the polar modes, α is 0.62, and with a mean phonon of 38 meV the length √(ħ/2mω) is 16.0 Å. The polaron is bound by 23.9 meV, and its mass is 0.49. Another valley at the zone-boundary point k = (0, 0, 0.5), 0.07 eV further from the gap, is left out.", "Holes, at a point near k = (−0.05, 0.33, 0.17): the conductivity mass is 1.1, and α uses ⟨√m⟩² = 1.2. Summed over the polar modes, α is 1.12, and with a mean phonon of 38 meV the length √(ħ/2mω) is 9.1 Å. The polaron is bound by 42.9 meV, and its mass is 1.3. With the band's anisotropy, the coupling adds to the polaron's mass, to first order, as α = 1.36 would in a round band. By direction and band, the masses run from about 0.48 to 2.7 or more, so one mass stands for them only roughly. None of these numbers for the holes counts as a value, since in r²SCAN+rVV10 another valley at the zone-boundary point k = (0.5, −0.5, 0), or a flat stretch of the band, lies within 0.05 eV of their edge, and the model leaves that out.", "Each band within 0.12 eV of an edge is calculated out to 0.4 Å⁻¹ from it, and interpolated smoothly between the calculated directions. The conductivity mass is from the carriers' mean squared speed in those bands, by Boltzmann's weights. Their kT is set to two fifths of the phonons' energy, so that a parabolic band's current would be carried at that energy.", "For the coupling and the range of masses, a band is taken as a parabola in each direction, which understates α and the polaron's mass where it flattens further out. Where it doesn't reach the phonons' energy, the parabola is fitted where it comes nearest to that, and is rough. In the coupling, a split-off band counts by its Boltzmann factor at 300 K, or is left out if it's over 0.04 eV away and flat in some direction. A polaron's mass is the conductivity mass times the factor that Feynman's whole solution gives for the ellipsoid that best fits its band."]}, "run_times": {"this_property": ["r²SCAN+rVV10 finite-difference Γ-point phonons with their ground state (7 atoms, 96 k-points): 3.7 min on 16 vCPUs (Intel Xeon).", "r²SCAN DFPT permittivity and Born charges with their ground state (7 atoms, 96 k-points, further k-points of its own for the field's response): 14 s on 16 vCPUs (AMD EPYC).", "r²SCAN+rVV10 single point with band energies, 2 runs (7 atoms, 4×4×4 k-mesh, bands at 393 k-points): 24 to 25 s each on 16 vCPUs (Intel Xeon).", "r²SCAN+rVV10 single point with band energies, 7 runs (7 atoms, 4×4×4 k-mesh): from 14 s to 44 s (both of those: bands at 1 k-point) on 4 vCPUs (Intel Xeon), summing to 3.2 min.", "r²SCAN+rVV10 single point with band energies (7 atoms, 4×4×4 k-mesh, bands at 15 k-points): 24 s on 4 vCPUs (Intel Xeon).", "Together these used 90 vCPU-minutes."]}}